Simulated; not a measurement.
{"formula": "ZnHfN2", "space_group": "P3m1", "property": "electric field gradients and quadrupole couplings", "method": {"name": "r²SCAN", "program": "dft", "known_error": "In our tests on 74 crystals, 83 quadrupole couplings of various elements lay typically 10% from the measured ones, and within 25% four times in five, though small ones can be far off."}, "notes": ["The gradients are for atoms at rest. Vzz is the tensor's principal value of largest size. A coupling is the size of eQVzz/h, for the isotope's tabulated quadrupole moment Q (Stone, IAEA, INDC(NDS)-0833, 2021). A site's number counts its element's sites in the structure's order.", "Spin–orbit coupling is left out, which can move the gradients at and beside Hf. In our tests it moved some heavy elements' by next to nothing, and Bi's in Bi₂Se₃ by over half.", "The remaining notes are on the crystal's structure and ground state.", "The gap in r²SCAN is typically 20 to 30% too narrow, by our tests."], "caution": "The crystal's structure or ground state is in some doubt; see the notes after the results.", "structure": {"cell": {"a": 3.246, "c": 5.281}, "sites": [["Zn", "1a", 0, 0, 0], ["Hf", "1b", "1/3", "2/3", 0.4493], ["N", "1a", 0, 0, 0.6345], ["N", "1c", "2/3", "1/3", 0.1946]], "relaxed_in": "r²SCAN", "starting_structure": "a calculated one from the Materials Project"}, "values": {"sites": {"Zn": {"Vzz_1e21_V_per_m2": -6.33, "asymmetry": 0.0, "isotope": "67Zn", "quadrupole_coupling_size_MHz": 18.7, "highest_NQR_line_MHz": 5.61}, "Hf": {"Vzz_1e21_V_per_m2": 17.7, "asymmetry": 0.0, "isotope": "177Hf", "quadrupole_coupling_size_MHz": 1439, "highest_NQR_line_MHz": 308}, "N1": {"Vzz_1e21_V_per_m2": 3.13, "asymmetry": 0.0, "Vzz_axis": "along c (towards a neighbouring Zn)", "isotope": "14N", "quadrupole_coupling_size_MHz": 1.55, "highest_NQR_line_MHz": 1.16}, "N2": {"Vzz_1e21_V_per_m2": -1.23, "asymmetry": 0.0, "Vzz_axis": "along c", "isotope": "14N", "quadrupole_coupling_size_MHz": 0.607, "highest_NQR_line_MHz": 0.455}}}, "ground_state": {"method": "r²SCAN", "program": "dft", "energy_above_hull_meV_per_atom": 0, "magnetic_order": "none"}, "notes_on_the_results": {"notes": ["By Löwdin's projections, N1's p orbital along the axis of Vzz holds 1.43 electrons, and the two across it 1.50 each on average; N2's p orbital along the axis of Vzz holds 1.56 electrons, and the two across it 1.52 each on average. These counts move charge from anions to cations, so they compare only between sites with like neighbours, and to about 0.03 electron. So small an imbalance says little about the gradient.", "The remaining notes are on the crystal's structure and ground state.", "Learned potentials relaxed some other structures of this formula and put them higher, and DFT didn't calculate them, so one may still be lower."]}, "run_times": {"this_property": ["r²SCAN single point with electric field gradients (4 atoms, 972 k-points): 13 s on 4 vCPUs (Intel Xeon).", "r²SCAN single point (4 atoms, 972 k-points): 11 s on 4 vCPUs (Intel Xeon).", "Together these used 96 vCPU-seconds."]}}